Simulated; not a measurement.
{"material": "amorphous Si₆₇Ca₁₉Al₁₄ oxynitride with 54% N", "family": "silicate glasses and oxynitrides", "design": {"base": "Si", "second": "Al", "second_percent": 14, "third": "Ca", "third_percent": 19, "fourth": null, "fourth_percent": 0, "nitrogen": 54}, "nominal_atomic_percent": {"Al": 5.91, "Ca": 8.02, "N": 31.22, "O": 26.59, "Si": 28.27}, "method": "One cell of this glass, which learned potentials quenched from the melt and DFT then relaxed. One cell's values scatter about the glass's. Springs kept the hot anions from pairing. So fast a quench leaves more disorder than a real glass has, and the composition may really crystallise or unmix. VASP then calculated the cells in r²SCAN+rVV10 at one k-point, without spin. A cell counts as relaxed if no force is over 0.15 eV/Å. A learned potential proposes how the ions follow a strain or a field, and directions in which it slides are pinned. That can leave one cell's modulus a fifth too high. The moduli are Voigt's averages, an upper bound. Neighbours are counted within 1.32 times the cation's usual distance to its three nearest anions, and their means are over the cations. The mean bond length averages each kind of bond's median. The formation energy is from the elements' crystals and molecules, whose runs had their own cutoff and k-meshes, with no correction. The electrons' responses are plain r²SCAN's. The spectrum is of independent electrons on a finer mesh, with the empty bands raised by HSE06's shift. Tauc's line is fitted where α is 30,000 to 200,000 per cm, and no gap is given where it ends well below the cells' lowest transitions. The index is at 633 nm, from ε∞ in a finite field, with that spectrum's dispersion.", "check_against_measurements": {"summary": "Against measurements on dense films and bulk glasses of oxides and oxynitrides, this method's mean error, and its root-mean-square error in a change, were: density 1% low and 5% (45 cases); Young's modulus 18% low and 21% (29 cases); index 1% high and 3% (34 cases); dielectric constant κ 3% low and 37% (76 cases); Tauc gap 13% low and 23% (31 cases, and 1 with no value). Over amorphous materials of all sorts, they were 1% high and 2% for 50 bond lengths, and 1% high and 13% for 53 coordination numbers. No formation energy or thermal conductivity was compared.", "properties": {"density": {"bar": "met", "least_change_taken_as_resolved": "12%"}, "Young's modulus": {"bar": "missed, with an error in a change of 21% (23% among films), against a bar of 11% and 64% for predicting no change", "least_change_taken_as_resolved": "26%"}, "refractive index": {"bar": "missed, with an error in a change of 4.1% among films, against a bar of 3.5% and 19% for predicting no change", "least_change_taken_as_resolved": "7%"}, "dielectric constant κ": {"bar": "missed, with an error in a change of 37% (45% among films), against a bar of 15% and 90% for predicting no change", "least_change_taken_as_resolved": "45%"}, "Tauc gap": {"bar": "missed, with an error in a change of 23%, against a bar of 9% and 39% for predicting no change", "least_change_taken_as_resolved": "26%"}, "mean bond length": {"bar": "missed, with an error in a change of 2.7% among films, against a bar of 2% and 22% for predicting no change", "least_change_taken_as_resolved": "4%"}, "mean coordination number": {"bar": "missed, with an error in a change of 13% (15% among films), against a bar of 10% and 69% for predicting no change", "least_change_taken_as_resolved": "17%"}}}, "atoms_in_the_cell": {"Al": 6, "Ca": 8, "N": 32, "O": 27, "Si": 29}, "density_g_per_cm3": 2.809, "youngs_modulus_gpa": 121.316, "mean_coordination": 4.395, "mean_bond_length_angstrom": 1.898, "formation_energy_ev_per_atom": -2.001, "static_dielectric_constant": 8.812, "refractive_index": 1.81, "tauc_gap_ev": 4.959, "bulk_modulus_gpa": 91.929, "shear_modulus_gpa": 47.387, "electronic_dielectric_constant": 3.199, "hse06_gap_between_levels_at_gamma_ev": 3.899, "failures": [], "structure_from_the_learned_potential": {"cubic_cell_side_angstrom": 10.884, "positions_angstrom": {"Al": [[2.086, 4.166, 7.016], [4.124, 7.102, 0.102], [9.32, 6.644, 0.37], [10.639, 7.46, 7.019], [6.246, 5.057, 10.376], [7.374, 4.77, 4.43]], "Ca": [[0.08, 3.338, 0.643], [6.471, 1.452, 1.755], [6.753, 10.007, 9.569], [2.622, 0.655, 4.819], [4.479, 9.084, 6.623], [4.922, 9.505, 2.953], [4.241, 3.708, 4.532], [8.677, 5.413, 8.344]], "N": [[6.108, 5.503, 8.472], [7.515, 6.401, 3.424], [9.44, 3.528, 9.386], [7.669, 5.857, 0.327], [2.474, 2.587, 3.518], [1.796, 5.443, 8.38], [10.208, 6.318, 4.24], [8.522, 1.19, 9.622], [1.054, 9.455, 0.719], [2.774, 1.046, 0.863], [4.029, 7.291, 7.91], [10.754, 8.889, 5.781], [10.53, 2.556, 2.938], [7.082, 1.364, 5.652], [8.961, 3.813, 4.801], [6.646, 3.223, 10.433], [5.77, 2.834, 7.82], [5.222, 0.793, 10.083], [9.552, 10.641, 1.966], [1.413, 8.057, 7.543], [9.17, 8.224, 1.245], [4.602, 5.394, 0.217], [9.843, 0.619, 4.807], [0.939, 4.087, 5.313], [8.27, 9.826, 6.448], [2.279, 7.138, 10.3], [7.32, 4.005, 2.666], [6.536, 8.315, 7.829], [3.849, 2.912, 9.882], [1.157, 0.236, 2.911], [10.81, 1.071, 8.519], [8.767, 8.925, 3.931]], "O": [[6.164, 4.591, 5.718], [5.758, 0.077, 7.22], [2.549, 0.525, 9.142], [8.098, 1.718, 3.446], [9.208, 7.719, 8.07], [4.38, 1.825, 5.686], [1.668, 10.808, 6.808], [10.247, 5.688, 6.77], [9.783, 9.81, 10.147], [3.46, 8.151, 1.428], [9.127, 2.377, 6.831], [6.881, 9.881, 1.927], [8.144, 7.132, 5.853], [1.924, 2.485, 7.412], [8.804, 2.688, 1.061], [9.654, 5.515, 1.804], [1.034, 4.731, 2.72], [3.846, 4.503, 6.687], [4.514, 0.915, 2.872], [0.223, 1.009, 0.255], [1.977, 4.484, 0.116], [4.06, 3.262, 1.64], [2.704, 9.215, 5.244], [5.885, 9.707, 4.941], [5.466, 7.818, 10.126], [0.957, 7.117, 1.925], [10.673, 6.008, 10.294]], "Si": [[9.486, 2.157, 8.348], [5.486, 2.407, 9.489], [10.089, 0.485, 9.922], [1.366, 5.672, 9.989], [5.549, 7.182, 8.565], [10.212, 9.474, 0.828], [2.481, 7.056, 8.343], [1.036, 3.387, 3.72], [1.896, 8.017, 0.914], [1.371, 0.181, 1.26], [9.514, 9.87, 5.233], [1.531, 1.058, 7.979], [7.992, 8.252, 7.088], [3.631, 4.055, 0.233], [8.682, 7.268, 4.297], [3.561, 1.212, 10.22], [10.455, 0.748, 3.16], [8.267, 2.757, 10.381], [5.676, 1.658, 6.602], [7.792, 5.499, 1.992], [10.311, 4.896, 5.34], [1.452, 9.22, 6.281], [8.378, 9.407, 2.338], [8.783, 3.02, 2.781], [8.657, 1.963, 5.235], [3.361, 1.89, 2.262], [6.831, 10.57, 5.917], [5.418, 4.457, 7.24], [0.074, 6.033, 2.749]]}}, "structure_relaxed_by_dft": {"cubic_cell_side_angstrom": 10.878, "positions_angstrom": {"Al": [[2.079, 4.17, 7.024], [4.119, 7.064, 0.134], [9.32, 6.604, 0.366], [10.623, 7.462, 7.035], [6.242, 5.04, 10.377], [7.353, 4.741, 4.427]], "Ca": [[0.082, 3.346, 0.649], [6.393, 1.685, 1.795], [6.787, 9.86, 9.913], [2.686, 0.656, 4.802], [4.468, 9.063, 6.624], [4.965, 9.493, 2.908], [4.145, 3.877, 4.515], [8.601, 5.395, 8.246]], "N": [[6.096, 5.509, 8.484], [7.487, 6.387, 3.441], [9.399, 3.553, 9.342], [7.653, 5.848, 0.338], [2.486, 2.616, 3.482], [1.798, 5.434, 8.394], [10.177, 6.331, 4.254], [8.536, 1.19, 9.625], [1.077, 9.444, 0.72], [2.8, 1.022, 0.841], [4.029, 7.316, 7.978], [10.725, 8.891, 5.798], [10.535, 2.555, 2.921], [7.072, 1.362, 5.62], [8.965, 3.803, 4.776], [6.637, 3.202, 10.423], [5.772, 2.837, 7.789], [5.235, 0.75, 10.035], [9.581, 10.615, 1.954], [1.416, 8.048, 7.538], [9.176, 8.21, 1.206], [4.609, 5.36, 0.254], [9.837, 0.615, 4.789], [0.952, 4.101, 5.304], [8.239, 9.844, 6.445], [2.279, 7.111, 10.326], [7.304, 3.988, 2.654], [6.54, 8.355, 7.91], [3.871, 2.883, 9.854], [1.186, 0.26, 2.901], [10.806, 1.086, 8.491], [8.737, 8.92, 3.918]], "O": [[6.153, 4.604, 5.72], [5.624, 0.117, 7.093], [2.537, 0.513, 9.119], [8.106, 1.714, 3.421], [9.199, 7.713, 8.089], [4.388, 1.982, 5.583], [1.669, 10.811, 6.771], [10.24, 5.688, 6.769], [9.826, 9.796, 10.113], [3.466, 8.118, 1.464], [9.098, 2.375, 6.811], [6.903, 9.844, 1.807], [8.111, 7.155, 5.884], [1.944, 2.484, 7.389], [8.809, 2.713, 1.052], [9.62, 5.505, 1.834], [1.012, 4.744, 2.726], [3.832, 4.553, 6.702], [4.488, 0.86, 2.89], [0.244, 1.015, 0.24], [2.006, 4.426, 0.129], [4.144, 3.175, 1.615], [2.7, 9.189, 5.24], [5.886, 9.653, 4.915], [5.478, 7.787, 10.189], [0.941, 7.123, 1.946], [10.697, 5.933, 10.356]], "Si": [[9.473, 2.161, 8.328], [5.506, 2.364, 9.451], [10.101, 0.486, 9.898], [1.391, 5.633, 10.011], [5.556, 7.197, 8.604], [10.23, 9.455, 0.806], [2.472, 7.051, 8.356], [1.039, 3.385, 3.708], [1.898, 8.003, 0.939], [1.389, 0.182, 1.245], [9.487, 9.867, 5.228], [1.529, 1.058, 7.952], [7.979, 8.29, 7.127], [3.665, 4.003, 0.227], [8.64, 7.271, 4.317], [3.577, 1.184, 10.187], [10.465, 0.744, 3.144], [8.266, 2.76, 10.364], [5.651, 1.707, 6.523], [7.76, 5.496, 2.001], [10.309, 4.9, 5.333], [1.438, 9.212, 6.271], [8.392, 9.396, 2.309], [8.796, 3.028, 2.78], [8.649, 1.945, 5.21], [3.357, 1.852, 2.257], [6.791, 10.569, 5.896], [5.407, 4.465, 7.246], [0.051, 6.044, 2.767]]}}, "run_times": ["melt and quench on the learned potential PET-MAD-S 1.6 (with VASP's single points, to correct its pressure), 6 runs (97 to 102 atoms): 6,584 to 7,686 s each on 4 vCPUs (AMD EPYC).", "r²SCAN+rVV10 relaxation in VASP, 6 runs (97 to 102 atoms): 367 to 1,464 s each on 16 vCPUs (AMD EPYC, Intel Xeon).", "r²SCAN response to a field in VASP, 4 runs (97 to 102 atoms): 1,171 to 1,462 s each on 16 vCPUs (AMD EPYC, Intel Xeon).", "r²SCAN+rVV10 force constants in VASP, 4 runs (97 to 102 atoms): 401 to 656 s each on 16 vCPUs (AMD EPYC, Intel Xeon).", "r²SCAN+rVV10 elastic constants in VASP, 6 runs (97 to 102 atoms): 531 to 1,176 s each on 16 vCPUs (AMD EPYC, Intel Xeon).", "HSE06 levels in VASP, 4 runs (97 to 102 atoms): 95 to 195 s each on 16 vCPUs (AMD EPYC).", "r²SCAN optical spectrum in VASP, 4 runs (97 to 102 atoms): 493 to 676 s each on 16 vCPUs (AMD EPYC, Intel Xeon)."]}